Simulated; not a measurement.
{"formula": "CoNi2Sn4", "space_group": "C2/m", "property": "Bader charges", "method": {"name": "r²SCAN, with Bader's analysis of the density", "program": "our DFT code", "known_error": "In our tests on over 100 crystals, our DFT code's and VASP's mean charges of an element differed by 0.01 e in the median, and by about 0.3 e at most, in perchlorates, where our DFT code's match a calculation with all the electrons."}, "notes": ["A Bader charge is not an oxidation state: in a salt it's usually smaller, and in an alloy it also counts how the atoms share the space.", "Our own script averages the atoms' charges, and gives any maximum of the density on a bond between two like atoms of a non-metal or metalloid to those atoms.", "Electrons between the atoms, as in an electride, count as an atom's unless the density has a maximum there.", "The values leave out spin–orbit coupling.", "The remaining notes are on the crystal's structure and ground state.", "r²SCAN puts the magnetic metals Cr, Fe and Co too low in energy beside many of their compounds, so one that has been made can seem unstable, most of all where that element is among its competing phases. r²SCAN puts grey tin, the reference for Sn, about 0.1 eV per atom too far below white tin, the metal (against the real difference in Mehl et al., arXiv:2010.07168). So a metal's formation energy can be about 0.1 eV too high for each Sn atom, as our fit to measured intermetallics also finds, with a wide scatter. That changes its energy above the hull only where elemental Sn is a competing phase."], "structure": {"cell": {"a": 12.203, "b": 4.018, "c": 5.218, "beta": 105.18}, "sites": [["Co", "2a", 0, 0, 0], ["Ni", "4i", 0.2165, 0, 0.3359], ["Sn", "4i", 0.1689, 0, 0.8108], ["Sn", "4i", 0.4272, 0, 0.6944]], "relaxed_in": "r²SCAN", "starting_structure": "a calculated one from the Alexandria database"}, "values": {"mean_charges_e": {"Co": -0.41, "Ni": -0.4, "Sn": 0.3}, "mean_basin_volumes_Å3": {"Co": 14.1, "Ni": 13.5, "Sn": 20.6}}, "ground_state": {"method": "r²SCAN", "program": "our DFT code", "energy_above_hull_meV_per_atom": 47, "magnetic_order": "none"}, "run_times": {"this_property": ["Our DFT code, r²SCAN single point with Bader charges (7 atoms, 768 k-points): 18 s on 16 vCPUs (AMD EPYC)."]}}